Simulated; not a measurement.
{"formula": "NaMnBrF2", "space_group": "P2_1/m", "property": "magnetic ground state among collinear orders", "method": {"name": "r²SCAN+U (U = 1.7 eV on Mn)", "program": "dft", "known_error": "On oxides and halides with a U in our tests, it told rightly whether a magnet has a net moment or is an antiferromagnet in 158 of 184, missed measured ordered moments by 0.3 μB on average, and gave an order to 10 of 11 that really have none. Its competing phases and elements may have used any of our builds. Put on one zero, their energies agreed within 0.13 meV per atom in nine of ten, but about one magnetic run in fifty ended in another state."}, "notes": ["The moments are spins alone, and a site's is that within a sphere whose radius is about 0.4 of its atom's shortest bond.", "A label such as F2 counts that element's sites, in the structure's order.", "In our tests on five chlorides and bromides, the gap in r²SCAN with a U was up to 1.5 eV too narrow. We have tested no fluoride, whose gap may be several eV too narrow."], "caution": "Some of these results are doubtful; see the notes after them.", "values": {"magnetic_order": "antiferromagnetic", "kind_of_order_is_decided_in_this_method": true, "net_moment_μB_per_formula_unit": 0.0, "site_moments_μB": {"Mn": [4.13, -4.13], "F2": [0.05, -0.05]}, "list_of_orders": [{"order": "the ground state's order (spins opposed in half of the Mn–Mn pairs at 3.43 Å, all at 3.99 Å, none at 6.16 Å, half at 6.23 Å and none at 7.49 Å)", "energy_meV_per_magnetic_atom": -3.7}, {"order": "spins opposed in half of the Mn–Mn pairs at 3.43 Å, all at 3.99 Å, none at 6.16 Å, half at 6.23 Å and all at 7.49 Å", "energy_meV_per_magnetic_atom": -3.7}, {"order": "spins opposed in half of the Mn–Mn pairs at 3.43 Å, all at 3.99 Å, all at 6.16 Å, half at 6.23 Å and all at 7.49 Å", "energy_meV_per_magnetic_atom": -3.4}, {"order": "spins opposed in half of the Mn–Mn pairs at 3.43 Å, all at 3.99 Å, all at 6.16 Å, half at 6.23 Å and none at 7.49 Å", "energy_meV_per_magnetic_atom": -3.4}, {"order": "parallel spins", "energy_meV_per_magnetic_atom": 0}, {"order": "spins opposed in all of the Mn–Mn pairs at 3.43 Å, none at 3.99 Å, all at 6.16 Å, none at 6.23 Å and all at 7.49 Å", "energy_meV_per_magnetic_atom": 0.3}]}, "structure": {"cell": {"a": 6.163, "b": 3.986, "c": 7.491, "beta": 103.89}, "sites": [["Na", "2e", 0.1801, 0.25, 0.4176], ["Mn", "2e", 0.1673, 0.25, 0.9036], ["Br", "2e", 0.5324, 0.25, 0.7868], ["F", "2e", 0.9772, 0.25, 0.1077], ["F", "2e", 0.9887, 0.25, 0.6385]], "relaxed_in": "r²SCAN+U (U = 1.7 eV on Mn)", "starting_structure": "a calculated one from the Alexandria database"}, "ground_state": {"method": "r²SCAN+U", "program": "dft", "energy_above_hull_meV_per_atom": 55}, "notes_on_the_results": {"notes": ["By their coarse meshes of k-points, the list's energies can be several meV off.", "Spins are opposed in half of the Mn–Mn pairs at 3.43 Å and in all at 3.99 Å. The spins form alternating (012) layers, 2.7 Å apart.", "This is the lowest state found from 12 collinear starts. The list's distances and energies, per Mn, are from rougher runs with fewer k-points, on the structure relaxed from parallel spins. With the full k-points, and relaxed only where that promised a gain, this state lies 3.7 meV per Mn below parallel spins. Relaxing this order promised next to no gain, so its structure is the one to which the parallel start relaxed. The list leaves out further states, from 0.0 up."]}}